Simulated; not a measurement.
{"material": "amorphous Sn₅₂Ga₂₀W₁₉Zn₉ oxide", "family": "amorphous oxide semiconductors", "design": {"base": "Sn", "second": "Zn", "second_percent": 9, "third": "Ga", "third_percent": 20, "fourth": "W", "fourth_percent": 19}, "nominal_atomic_percent": {"Ga": 6.67, "O": 66.67, "Sn": 17.33, "W": 6.33, "Zn": 3.0}, "method": "One cell of this glass, which learned potentials quenched from the melt and DFT then relaxed. One cell's values scatter about the glass's. Springs kept the hot anions from pairing. So fast a quench leaves more disorder than a real glass has, and the composition may really crystallise or unmix. VASP then calculated the cells in r²SCAN+rVV10 at one k-point, without spin. A cell counts as relaxed if no force is over 0.15 eV/Å. A learned potential proposes how the ions follow a strain or a field, and directions in which it slides are pinned. That can leave one cell's modulus a fifth too high. The moduli are Voigt's averages, an upper bound. Neighbours are counted within 1.32 times the cation's usual distance to its three nearest anions, and their means are over the cations. The mean bond length averages each kind of bond's median. The formation energy is from the elements' crystals and molecules, whose runs had their own cutoff and k-meshes, with no correction. The electrons' responses are plain r²SCAN's. ε∞ is from our DFT code, by perturbation theory on a 3×3×3 mesh, with the cells as VASP had relaxed them. The ions' part of κ is VASP's, with Born charges from a finite field at one k-point. The spectrum is VASP's, of independent electrons on a 3×3×3 mesh, with the empty bands raised by HSE06's shift. Tauc's line is fitted where α is 30,000 to 200,000 per cm, and no gap is given where it ends well below the cells' lowest transitions. The index is at 633 nm, from our DFT code's ε∞, with that spectrum's dispersion.", "check_against_measurements": {"summary": "Against measurements on dense films and bulk glasses of oxides and oxynitrides, this method's mean error, and its root-mean-square error in a change, were: density 1% low and 5% (45 cases); Young's modulus 18% low and 21% (29 cases); index 1% high and 3% (34 cases); dielectric constant κ 3% low and 37% (76 cases); Tauc gap 13% low and 23% (31 cases, and 1 with no value). Over amorphous materials of all sorts, they were 1% high and 2% for 50 bond lengths, and 1% high and 13% for 53 coordination numbers. No formation energy or thermal conductivity was compared. Those cases had ε∞ from VASP's finite field at one k-point, so the index and κ with our DFT code's ε∞ haven't been compared with measurements.", "properties": {"density": {"bar": "met", "least_change_taken_as_resolved": "12%"}, "Young's modulus": {"bar": "missed, with an error in a change of 21% (23% among films), against a bar of 11% and 64% for predicting no change", "least_change_taken_as_resolved": "26%"}, "refractive index": {"bar": "missed, with an error in a change of 4.1% among films, against a bar of 3.5% and 19% for predicting no change", "least_change_taken_as_resolved": "7%"}, "dielectric constant κ": {"bar": "missed, with an error in a change of 37% (45% among films), against a bar of 15% and 90% for predicting no change", "least_change_taken_as_resolved": "57%"}, "mean bond length": {"bar": "missed, with an error in a change of 2.7% among films, against a bar of 2% and 22% for predicting no change", "least_change_taken_as_resolved": "4%"}, "mean coordination number": {"bar": "missed, with an error in a change of 13% (15% among films), against a bar of 10% and 69% for predicting no change", "least_change_taken_as_resolved": "17%"}}}, "atoms_in_the_cell": {"Ga": 8, "O": 67, "Sn": 17, "W": 6, "Zn": 3}, "density_g_per_cm3": 6.322, "youngs_modulus_gpa": 107.66, "mean_coordination": 5.265, "mean_bond_length_angstrom": 1.978, "formation_energy_ev_per_atom": -1.887, "static_dielectric_constant": 14.475, "refractive_index": 2.074, "tauc_gap_ev": 3.439, "bulk_modulus_gpa": 95.422, "shear_modulus_gpa": 41.03, "electronic_dielectric_constant": 4.115, "hse06_gap_between_levels_at_gamma_ev": 3.113, "failures": [], "structure_from_the_learned_potential": {"cubic_cell_side_angstrom": 10.98, "positions_angstrom": {"Ga": [[8.341, 8.071, 3.054], [0.246, 8.896, 1.559], [3.105, 5.604, 3.195], [5.089, 4.64, 4.767], [0.153, 8.014, 7.436], [3.818, 2.526, 10.5], [0.717, 6.817, 10.521], [4.341, 10.39, 9.496]], "O": [[1.769, 8.5, 6.689], [6.362, 4.352, 0.586], [10.274, 3.883, 8.673], [7.944, 9.767, 2.433], [10.035, 0.626, 3.583], [2.866, 9.555, 10.379], [7.679, 4.194, 7.932], [0.61, 10.724, 0.931], [3.033, 6.028, 7.52], [4.105, 6.967, 2.35], [8.171, 0.072, 5.358], [9.083, 10.725, 10.628], [0.202, 5.206, 0.274], [0.295, 9.564, 8.861], [6.88, 1.659, 6.957], [1.178, 9.686, 3.151], [5.907, 8.548, 3.953], [7.66, 2.248, 9.792], [3.282, 4.952, 4.914], [10.226, 8.019, 2.98], [0.222, 6.697, 5.693], [7.865, 1.155, 1.409], [10.035, 4.839, 3.024], [0.051, 1.573, 9.68], [3.098, 0.959, 9.848], [7.602, 6.668, 2.241], [5.825, 0.541, 3.202], [7.472, 8.808, 10.152], [2.306, 7.387, 4.061], [5.949, 10.928, 8.658], [10.311, 8.122, 0.02], [0.934, 2.507, 2.122], [1.554, 7.668, 1.155], [1.647, 4.947, 2.45], [5.371, 10.492, 0.346], [9.061, 5.011, 6.176], [8.07, 2.674, 4.257], [8.224, 7.934, 4.938], [3.715, 1.685, 6.24], [2.071, 3.485, 8.581], [1.195, 0.754, 5.021], [3.188, 4.138, 10.961], [3.019, 0.923, 2.785], [4.878, 4.649, 2.936], [9.286, 7.789, 7.876], [3.366, 10.291, 7.679], [7.933, 5.99, 9.707], [4.964, 3.012, 9.1], [5.376, 7.318, 0.263], [10.595, 9.448, 5.889], [4.719, 1.88, 0.997], [6.742, 7.341, 7.36], [3.331, 10.2, 4.987], [3.893, 9.536, 2.097], [5.315, 5.547, 9.084], [9.841, 2.038, 6.732], [5.911, 3.61, 5.921], [0.225, 6.464, 8.671], [8.653, 10.406, 7.941], [0.795, 3.828, 6.367], [4.769, 8.497, 8.91], [9.728, 3.19, 0.973], [6.209, 9.651, 6.292], [4.478, 7.773, 5.804], [1.283, 1.032, 7.479], [2.628, 6.823, 10.045], [6.32, 6.036, 4.946]], "Sn": [[0.972, 0.68, 2.847], [9.384, 9.08, 9.461], [0.596, 8.332, 4.526], [3.479, 8.013, 7.492], [1.296, 10.946, 9.976], [6.732, 4.031, 9.686], [7.972, 3.255, 6.152], [6.337, 7.26, 9.405], [3.448, 8.004, 0.595], [10.177, 0.399, 5.64], [3.34, 5.096, 9.259], [9.235, 5.651, 8.164], [3.931, 8.54, 3.917], [7.352, 10.303, 0.603], [9.252, 1.767, 10.752], [7.981, 0.864, 3.419], [5.919, 5.882, 1.704]], "W": [[6.542, 7.687, 5.575], [4.539, 0.418, 2.002], [0.534, 2.874, 7.839], [0.129, 4.174, 1.768], [2.656, 0.31, 6.278], [7.082, 10.863, 7.241]], "Zn": [[10.04, 5.522, 4.712], [1.848, 5.508, 6.062], [5.097, 2.582, 7.28]]}}, "structure_relaxed_by_dft": {"cubic_cell_side_angstrom": 10.912, "positions_angstrom": {"Ga": [[8.258, 8.027, 2.965], [0.244, 8.921, 1.538], [3.063, 5.576, 3.172], [4.994, 4.493, 4.685], [0.142, 7.983, 7.336], [3.831, 2.542, 10.48], [0.671, 6.766, 10.505], [4.352, 10.336, 9.435]], "O": [[1.777, 8.625, 6.606], [6.361, 4.251, 0.6], [10.235, 3.858, 8.652], [7.894, 9.725, 2.371], [9.954, 0.649, 3.562], [2.851, 9.469, 10.26], [7.668, 4.12, 7.906], [0.625, 10.754, 0.892], [2.929, 6.034, 7.445], [4.132, 6.925, 2.358], [8.104, 0.026, 5.291], [9.061, 10.658, 10.568], [0.02, 5.186, 0.304], [0.304, 9.476, 8.793], [6.784, 1.607, 6.823], [1.182, 9.701, 3.12], [5.981, 8.515, 3.938], [7.66, 2.187, 9.715], [3.199, 4.858, 4.872], [10.162, 8.014, 2.957], [0.21, 6.718, 5.68], [7.76, 1.178, 1.38], [9.875, 4.927, 3.108], [0.066, 1.586, 9.61], [3.114, 0.957, 9.873], [7.564, 6.603, 2.14], [5.767, 0.513, 3.252], [7.413, 8.745, 10.058], [2.334, 7.374, 4.046], [6.002, 10.829, 8.633], [10.217, 8.092, 0.047], [0.997, 2.686, 2.444], [1.547, 7.671, 1.161], [1.546, 5.15, 2.388], [5.321, 10.438, 0.328], [9.064, 4.961, 6.153], [7.945, 2.675, 4.216], [8.271, 7.614, 4.846], [3.661, 1.718, 6.155], [2.097, 3.441, 8.55], [1.181, 0.721, 5.04], [3.187, 4.159, 0.009], [2.992, 0.938, 2.751], [4.762, 4.524, 2.849], [9.184, 7.742, 7.808], [3.455, 10.265, 7.637], [7.891, 5.924, 9.664], [4.997, 2.877, 9.069], [5.332, 7.212, 0.238], [10.462, 9.358, 5.826], [4.764, 1.915, 1.039], [6.702, 7.048, 7.26], [3.405, 10.156, 4.932], [3.883, 9.478, 2.066], [5.249, 5.449, 9.015], [9.77, 2.0, 6.722], [5.876, 3.671, 5.958], [0.215, 6.448, 8.621], [8.701, 10.409, 7.879], [0.816, 3.719, 6.325], [4.774, 8.41, 8.817], [9.747, 3.017, 1.146], [6.302, 9.419, 6.342], [4.493, 7.695, 5.744], [1.325, 0.956, 7.538], [2.573, 6.769, 10.004], [6.201, 5.95, 4.741]], "Sn": [[0.946, 0.767, 2.822], [9.332, 9.012, 9.395], [0.636, 8.323, 4.475], [3.457, 7.985, 7.405], [1.321, 10.891, 9.84], [6.693, 3.951, 9.626], [7.934, 3.238, 6.114], [6.3, 7.159, 9.328], [3.434, 7.954, 0.579], [10.093, 0.376, 5.615], [3.264, 5.078, 9.181], [9.198, 5.607, 8.119], [3.984, 8.493, 3.872], [7.301, 10.27, 0.541], [9.241, 1.764, 10.697], [7.907, 0.872, 3.377], [5.873, 5.781, 1.69]], "W": [[6.531, 7.526, 5.514], [4.521, 0.43, 1.995], [0.538, 2.813, 7.819], [0.045, 4.246, 1.881], [2.662, 0.289, 6.226], [7.096, 10.768, 7.186]], "Zn": [[9.58, 5.952, 4.657], [1.741, 5.429, 5.987], [5.04, 2.548, 7.233]]}}, "run_times": ["r²SCAN response to a field in our DFT code, 4 runs (96 to 101 atoms): 30 to 37 s each on one H100."]}